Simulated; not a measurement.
{"formula": "C20H16Cd2N10O16", "space_group": "P-1", "property": "band gap", "method": {"name": "HSE06, without phonons or spin–orbit coupling, but for the values that name the coupling", "program": "dft", "known_error": "In our tests on 150 semiconductors to which it gave 1 to 4 eV, HSE06 missed the measured gap by 0.3 eV on average, and was up to about 1 eV too narrow in ionic ones."}, "notes": ["Coordinates of k are in the reciprocal axes of the conventional cell."], "values": {"band_gap_eV": 3.05, "gap_type": "direct", "valence_top_at": "zone-boundary point k = (0, 0.5, 0)", "conduction_bottom_at": "zone-boundary point k = (0, 0.5, 0)", "least_direct_gap_eV": 3.05, "band_gap_with_spin_orbit_eV": 3.05}, "structure": {"cell": {"a": 4.744, "b": 10.166, "c": 13.267, "alpha": 101.53, "beta": 95.38, "gamma": 94.33}, "sites": [["Cd", "2i", 0.2123, 0.1434, 0.0784], ["C", "2i", 0.0176, 0.6244, 0.7353], ["C", "2i", 0.0073, 0.7927, 0.1486], ["C", "2i", 0.0431, 0.1703, 0.6353], ["C", "2i", 0.1403, 0.7414, 0.3213], ["C", "2i", 0.1744, 0.1128, 0.7998], ["C", "2i", 0.1542, 0.7178, 0.2159], ["C", "2i", 0.2041, 0.0996, 0.6959], ["C", "2i", 0.3282, 0.0199, 0.8541], ["C", "2i", 0.3342, 0.2805, 0.3165], ["C", "2i", 0.4383, 0.427, 0.4932], ["O", "2i", 0.0398, 0.7777, 0.0535], ["O", "2i", 0.1006, 0.7975, 0.5278], ["O", "2i", 0.2285, 0.9827, 0.9315], ["O", "2i", 0.2751, 0.5525, 0.0851], ["O", "2i", 0.271, 0.0947, 0.493], ["O", "2i", 0.4456, 0.693, 0.9362], ["O", "2i", 0.4513, 0.0227, 0.1802], ["O", "2i", 0.4945, 0.4214, 0.7624], ["N", "2i", 0.0595, 0.4435, 0.36], ["N", "2i", 0.0724, 0.1545, 0.5268], ["N", "2i", 0.1455, 0.2735, 0.2344], ["N", "2i", 0.2852, 0.3818, 0.3912], ["N", "2i", 0.324, 0.6114, 0.177], ["H", "2i", 0.1927, 0.6011, 0.7846], ["H", "2i", 0.2619, 0.6854, 0.3676], ["H", "2i", 0.2926, 0.4188, 0.5512], ["H", "2i", 0.3468, 0.0306, 0.6604], ["H", "2i", 0.3079, 0.7098, 0.9873], ["H", "2i", 0.3925, 0.6388, 0.5017], ["H", "2i", 0.4803, 0.3928, 0.0596], ["H", "2i", 0.499, 0.2146, 0.3241]], "relaxed_in": "r²SCAN+rVV10", "starting_structure": "a measured one from the Crystallography Open Database"}, "ground_state": {"method": "r²SCAN+rVV10", "program": "dft", "energy_above_hull_meV_per_atom": 388, "band_gap_eV": 2.28, "magnetic_order": "none"}, "notes_on_the_results": {"notes": ["The conduction bands are as low at the zone-boundary point k = (0, 0, 0.5), to within 0.01 eV.", "Spin–orbit coupling doesn't change the gap in r²SCAN on this structure, and so is taken not to change HSE06's.", "The remaining notes are on the crystal's structure and ground state.", "Its volume ends 6% smaller than in the measured structure from which it began. The calculation leaves out thermal and zero-point expansion."]}, "run_times": {"this_property": ["HSE06 single point with band energies (64 atoms, 20 k-points, bands at 7 k-points): 36 s on 32 vCPUs (AMD EPYC).", "r²SCAN single point, 2 runs (64 atoms): 10 s (16 k-points) and 24 s (72 k-points) on 16 vCPUs (AMD EPYC).", "r²SCAN single point with band energies, 2 runs (64 atoms, 16 k-points): 22 s (bands at 37 k-points) and 30 s (bands at 75 k-points) on 16 vCPUs (AMD EPYC).", "r²SCAN+SOC single point with band energies (64 atoms, 16 k-points, with a search for the band edges over many further k-points): 31 s on 16 vCPUs (AMD EPYC).", "Together these used 50 vCPU-minutes.", "Of these, the runs added for a study of the band edges with spin–orbit coupling (methods run: r²SCAN, r²SCAN+SOC) used 31 vCPU-minutes.", "A calculation may also rest on runs that weren't added for it."]}}